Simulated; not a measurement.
{"formula": "Rb6Ag2O", "space_group": "P6_3mc", "property": "electric field gradients and quadrupole couplings", "method": {"name": "r²SCAN", "program": "dft", "known_error": "In our tests on 74 crystals, 83 quadrupole couplings of various elements lay typically 10% from the measured ones, and within 25% four times in five, though small ones can be far off."}, "notes": ["The gradients are for atoms at rest. Vzz is the tensor's principal value of largest size. A coupling is the size of eQVzz/h, for the isotope's tabulated quadrupole moment Q (Stone, IAEA, INDC(NDS)-0833, 2021). A site's number counts its element's sites in the structure's order."], "caution": "Some of these results are doubtful; see the notes after them.", "values": {"sites": {"Rb1": {"Vzz_1e21_V_per_m2": -6.99, "asymmetry": 0.13, "Vzz_axis": "towards a neighbouring O", "isotope": "87Rb", "quadrupole_coupling_size_MHz": 22.6, "highest_NQR_line_MHz": 11.3}, "Rb2": {"Vzz_1e21_V_per_m2": -7.19, "asymmetry": 0.01, "Vzz_axis": "towards a neighbouring O", "isotope": "87Rb", "quadrupole_coupling_size_MHz": 23.2, "highest_NQR_line_MHz": 11.6}, "Ag1": {"Vzz_1e21_V_per_m2": null}, "Ag2": {"Vzz_1e21_V_per_m2": -1.47, "asymmetry": 0.0}, "O": {"Vzz_1e21_V_per_m2": 0.12, "asymmetry": 0.0, "isotope": "17O", "quadrupole_coupling_size_MHz": 0.074, "highest_NQR_line_MHz": 0.022}}}, "structure": {"cell": {"a": 8.118, "c": 13.556}, "sites": [["Rb", "6c", 0.1702, 0.8298, 0], ["Rb", "6c", 0.4878, 0.5122, 0.2248], ["Ag", "2a", 0, 0, 0.2296], ["Ag", "2b", "1/3", "2/3", 0.4883], ["O", "2b", "1/3", "2/3", 0.1058]], "relaxed_in": "r²SCAN", "starting_structure": "a calculated one from the Alexandria database"}, "ground_state": {"method": "r²SCAN", "program": "dft", "energy_above_hull_meV_per_atom": 80, "magnetic_order": "none"}, "notes_on_the_results": {"notes": ["In 10²¹ V/m², Vzz comes out as +0.08 (asymmetry 0.00) at Ag1. That isn't given as a value, since it changes much with the k-points.", "At Ag2 and O, a coarser mesh of k-points may change the gradient by up to a quarter, or by 0.04 × 10²¹ V/m² where it is small."]}, "run_times": {"this_property": ["r²SCAN single point with electric field gradients, 2 runs (18 atoms): 23 s (144 k-points) and 29 s (320 k-points) on 16 vCPUs (Intel Xeon)."]}}